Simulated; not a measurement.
{"formula": "ZnSO4·H2O", "space_group": "C2/c", "property": "effective masses", "method": {"name": "r²SCAN without spin–orbit coupling or phonons, as the bare bands' conductivity masses, averaged over each edge's carriers at 300 K", "program": "The DFT code and BoltzTraP2 26.3.1", "known_error": "In our tests against HSE06 with spin–orbit coupling, r²SCAN's mean masses were 8% off for the electrons of 12 semiconductors and 13% off for the holes of nine, which were mostly too light."}, "notes": ["A carrier's mass is the harmonic mean over directions.", "The distance to the next band is the least at one k-point, among the states within 0.1 eV of the edge.", "The remaining notes are on the crystal's structure and ground state.", "The gap in r²SCAN is typically 20 to 30% too narrow, by our tests."], "structure": {"cell": {"a": 6.822, "b": 7.713, "c": 7.497, "beta": 116.1}, "sites": [["Zn", "4c", 0.25, 0.25, 0], ["H", "8f", 0.0878, 0.0415, 0.7056], ["S", "4e", 0, 0.4103, 0.25], ["O", "4e", 0, 0.8837, 0.25], ["O", "8f", 0.0179, 0.3016, 0.0968], ["O", "8f", 0.1975, 0.4771, 0.8408]], "relaxed_in": "r²SCAN", "starting_structure": "a measured one from the Crystallography Open Database"}, "values": {"electron_mass_mₑ": 0.51, "electron_masses_by_direction_mₑ": {"at 6° from [10−1]": 0.48, "along b": 0.51, "along [101]": 0.53}, "electron_density_of_states_mass_mₑ": 0.5, "effective_density_of_conduction_states_at_300_K_per_cm3": 8.9e+18, "conduction_bottom_at": "Γ", "distance_to_the_next_conduction_band_eV": 2.05, "hole_mass_mₑ": 2.4, "hole_masses_by_direction_mₑ": {"at 7° from c": 1.7, "along b": 1.9, "at 7° from the normal to the bc plane": 12}, "hole_density_of_states_mass_mₑ": 3.0, "effective_density_of_valence_states_at_300_K_per_cm3": 1.3e+20, "valence_top_at": "Γ", "distance_to_the_next_valence_band_eV": 0.15}, "ground_state": {"method": "r²SCAN", "program": "dft", "energy_above_hull_meV_per_atom": 0, "magnetic_order": "none"}, "run_times": {"this_property": ["r²SCAN single point with band energies, 5 runs (18 atoms, 63 k-points): from 6 s (bands at 89 k-points) to 12 s (bands at 278 k-points) on 16 vCPUs (AMD EPYC), summing to 43 s.", "BoltzTraP2, band interpolation and Boltzmann transport (18 atoms, 5 bands, 492 irreducible k-points): 6 s on 4 vCPUs (AMD EPYC).", "Together these used 12 vCPU-minutes."]}}